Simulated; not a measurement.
{"formula": "MgCdSe2", "space_group": "R3m", "property": "point defect", "of": {"defect": "Cd on Se's site", "site": ["Se", "3a", 0, 0, 0.8768]}, "method": {"name": "DD-RSH-CAM supercell at one k-point, with the atoms held where r²SCAN+rVV10 left them after a search in PBEsol, and corrected for its size", "program": "VASP 6.6.1, with our DFT code for the band gap and the permittivities, and pydefect 0.10.1 for the correction"}, "notes": ["Charges from +4 to −4 were calculated, in a supercell of 48 atoms whose images lie 11.3 Å apart. There, at one mean-value k-point, away from Γ, VASP relaxed 33 defect structures with PBEsol, and then, with r²SCAN+rVV10, the best at each charge that the defect held. A relaxation stops, often at its first step in the second functional, once it is predicted to gain under 4 meV more in the first or 8 meV in the second, and that gain is counted. One that runs out of steps may have up to 50 meV left. The size correction (after Kumagai and Oba) uses a static permittivity of 7.9 to 8.1 by axis. Of two sites it is on the one that is lowest at a charge of −4, by 1.51 eV in PBEsol. Its other charges were started only there, and on another site its levels may differ.", "The remaining notes are on the crystal's structure and ground state.", "The gap in r²SCAN+rVV10 is typically 20 to 30% too narrow, by our tests."], "caution": "Some of these results are doubtful; see the notes after them.", "structure": {"cell": {"a": 4.256, "c": 20.802}, "sites": [["Mg", "3a", 0, 0, 0], ["Cd", "3a", 0, 0, 0.4979], ["Se", "3a", 0, 0, 0.3709], ["Se", "3a", 0, 0, 0.8768]], "relaxed_in": "r²SCAN+rVV10", "starting_structure": "a calculated one from the Alexandria database"}, "values": {"host_band_gap_eV": 3.02, "stable_charges": [4, 3, 2, 0], "further_charges_may_be_stable": true, "transition_levels": [{"charges": "+4/+3", "above_valence_band_eV": 0.38, "below_conduction_band_eV": 2.64}, {"charges": "+3/+2", "above_valence_band_eV": 0.48, "below_conduction_band_eV": 2.54}, {"charges": "+2/0", "above_valence_band_eV": 2.12, "below_conduction_band_eV": 0.9}]}, "ground_state": {"method": "r²SCAN+rVV10", "program": "our DFT code", "energy_above_hull_meV_per_atom": 15, "magnetic_order": "none"}, "notes_on_the_results": {"notes": ["VASP then ran DD-RSH-CAM on seven of the defect's structures and on the perfect cell, with the atoms held. Those are the states that were stable in r²SCAN or might become so, and the hybrid hasn't tested any other charge. The valence-band top is the perfect cell's highest level, moved by r²SCAN's step from its k-point to the true top, and the gap of 3.0 eV is DD-RSH-CAM's by our DFT code. DD-RSH-CAM's share of exact exchange falls from 100% at short range to 19% at long range, which is the inverse of the crystal's electronic permittivity, and is half way between at 0.4 Å.", "As the Fermi level rises through the gap, the defect's charge goes from +4 to +3, then +2, then 0. (+4/+3) lies 0.38 eV above the valence-band top and 2.64 eV below the conduction-band bottom. (+3/+2) lies 0.48 eV above the valence-band top and 2.54 eV below the conduction-band bottom. (+2/0) lies 2.12 eV above the valence-band top and 0.90 eV below the conduction-band bottom. It takes more than one electron at once, but there the charge +1 lies 0.00 eV higher, so near that a negative U isn't shown. No negative state was found to be stable in the gap (though the crossing (0/−1) lies only 0.05 eV inside the conduction band).", "Counting from the valence-band top, the study from r²SCAN+rVV10's energies, in HSE06's gap of 2.3 eV, has (+2/+1) at 1.42 eV; (+1/0) at 1.49 eV. That puts (+2/+1) 0.89 eV and (+1/0) 0.82 eV below HSE06's conduction-band bottom.", "At a charge of 0, it has 2 Cd at 2.73 to 2.85 Å, 1 Mg at 2.90 Å and 2 Se at 2.98 to 3.31 Å, where Se had 1 Mg at 2.56 Å and 3 Cd at 2.63 Å (of which 1 Cd is now 3.35 Å away), and lies 1.3 Å off the site, and 2 Cd atoms have moved 0.8 to 0.9 Å off their sites. At a charge of +2, it has 2 Cd at 2.83 to 2.86 Å, 3 Se at 2.98 to 3.14 Å and 1 Mg at 3.01 Å, where Se had 1 Mg at 2.56 Å and 3 Cd at 2.63 Å (of which 1 Cd is now 4.64 Å away), and lies 1.6 Å off the site. At a charge of +3, with one unpaired electron and 55% of the atoms' spin on one Cd and one Se, it has 3 Se at 2.80 Å, 2 Cd at 3.05 to 3.09 Å and 1 Mg at 3.34 Å, where Se had 1 Mg at 2.56 Å and 3 Cd at 2.63 Å (of which 1 Cd is now 5.17 Å away), and lies 2.0 Å off the site, and one Mg atom has moved 0.7 Å away from the defect's site. At a charge of +4, it has 3 Se at 2.61 Å, where Se had 1 Mg at 2.56 Å and 3 Cd at 2.63 Å (of which 1 Mg is now 3.70 Å away and 3 Cd are now 3.57 to 5.70 Å away), and lies 2.6 Å off the site, and one Mg atom has moved 1.1 Å away from the defect's site.", "At a charge of +3 and +4 it has moved so far that it is really an interstitial beside a vacancy. Only the nearest neighbours are listed, so longer bonds may be left out.", "The charge +3 is stable by only 0.05 eV, which is within this method's error, so it may not be stable at all.", "Another form of this crystal is 1 meV per atom lower, so this one may be unstable to a distortion that this supercell can't hold."], "on_the_method": {"known_error": "This sort of defect wasn't checked systematically, but donors' levels deeper than 0.1 eV were 0.4 eV from measured ones on average, and anion vacancies' 0.2 eV."}}, "run_times": {"this_property": ["Our DFT code, r²SCAN DFPT permittivity and Born charges with their ground state (4 atoms, 196 k-points, further k-points of its own for the field's response): 46 s on 4 vCPUs (AMD EPYC).", "Our DFT code, RPA@r²SCAN dielectric matrix at one q-point with its ground state (4 atoms, 4 k-points, 976 empty bands, 150 eV screening cutoff): 4 s on 16 vCPUs (AMD EPYC).", "Our DFT code, DD-RSH-CAM single point (4 atoms, 108 k-points): 14 s on 16 vCPUs (Intel Xeon).", "Our DFT code, r²SCAN single point, 2 runs (4 atoms): 6 s (108 k-points) and 9 s (392 k-points) on 4 vCPUs (AMD EPYC).", "Our DFT code, r²SCAN single point with band energies, 3 runs (4 atoms): from 6 s (108 k-points, bands at 3 k-points) to 9 s (108 k-points, bands at 68 k-points) on 4 vCPUs, summing to 21 s.", "Our DFT code, HSE06 single point (4 atoms, 108 k-points): 11 s on 16 vCPUs (Intel Xeon).", "Our DFT code, r²SCAN DFPT Γ-point phonons, permittivity and Born charges with their ground state (4 atoms, 196 k-points, further k-points of its own for the field's response): 69 s on 4 vCPUs (Intel Xeon).", "pydefect, finite-size charge corrections, 43 runs: 1 to 3 s each on 4 vCPUs, summing to 91 s.", "Its runs, timed or not, include those on the perfect crystal, and the semilocal search for the defect's structures."]}}